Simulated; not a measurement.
{"formula": "HgIn2Te4", "space_group": "I-42m", "property": "the electronic and static permittivities, Born charges and optical vibrations at Γ", "method": {"name": "the dielectric response, starting from the crystal as relaxed in HSE06", "program": "our DFT code", "as_run": ["Our DFT code calculated the response to a field and the vibrations at Γ by perturbation theory in HSE06, for the relaxed crystal. The force constants come from a coarser k-mesh than usual, and are corrected by the change that r²SCAN shows between the two."], "in_general": "Perturbation theory gives the electronic permittivity and, except in most magnets, the Born charges. Where it can't take the ground state's functional, another stands in. Harmonic vibrations give the ions' part. Against measurements, r²SCAN's electronic permittivity was typically 5% off (HSE06's 2%), at worst 31% high or 66% low, and the top frequency 3%. Across 120 crystals, r²SCAN's static permittivity was typically 4% off below 20, and 21% above. Our DFT code gives the electrons' response and force constants. A repeat uses VASP. Our own scripts take slopes where runs give only forces or Berry phases, impose symmetry and sum rules, find the modes, and apply Gonze and Lee's formulas.", "caveats": ["Two orderings of Hg and In have been reported. This is the one in I-42m, and the one in I-4 is calculated apart."]}, "notes": ["Our DFT code calculated the response to a field and the vibrations at Γ by perturbation theory in HSE06, for the relaxed crystal. The force constants come from a coarser k-mesh than usual, and are corrected by the change that r²SCAN shows between the two."], "caution": "Some of these results are doubtful; see the notes after them.", "structure": {"cell": {"a": 6.262, "c": 12.838}, "sites": [["Hg", "2a", 0, 0, 0], ["In", "4d", 0, 0.5, 0.25], ["Te", "8i", 0.2748, 0.2748, 0.1155]], "relaxed_in": "HSE06", "starting_structure": "a guess, made by ordering Hg and In as in a defect stannite, in the cell of an entry of the Crystallography Open Database"}, "values": {"electronic_permittivity": null, "static_permittivity": null, "refractive_index": null, "birefringence": null, "lowest_optical_vibration_at_Γ_in_cm⁻¹": null, "highest_vibration_at_Γ_without_the_longitudinal_shift_in_cm⁻¹": null, "highest_vibration_at_Γ_with_the_longitudinal_shift_in_cm⁻¹": null}, "notes_on_the_results": {"notes": ["This tool's values are printed only as calculated, and are too unsure to count as results. The response to a field didn't converge with the k-points of our usual mesh, and a run on a finer one gave no result.", "Electronic permittivity ε∞, with the ions held: 8.17 in the plane of a and b and 8.18 along c, with a mean of 8.17. Well below the gap and above the vibrations, the mean gives a refractive index of 2.859, and the birefringence is 0.001, with the higher index for a field along c.", "Born charges in e, as means over directions: Hg +2.70 (principal values +2.53, +2.53 and +3.05), In +2.83, Te −2.09 (principal values −2.71, −2.41 and −1.14).", "Static permittivity, with the ions free and the cell held: 11.8 in the plane of a and b and 14.2 along c, with a mean of 12.6. Of the 4.46 that the ions add to the mean, 1.36 comes from the vibration at 48 cm⁻¹ (kinetic energy 64% Hg and 33% Te), 1.29 from that at 155 cm⁻¹ (51% Te and 49% In) and 1.02 from that at 117 cm⁻¹ (60% Te and 33% Hg). The polar vibrations' mean frequency, weighted by what each adds and taken over inverse squares, is 76 cm⁻¹.", "Optical vibrations at Γ, without the longitudinal shift, in cm⁻¹: 40* (×2), 48*, 55, 63* (×2), 93, 117* (×2), 118*, 129, 129, 155* (×2), 155* (×2), 170, 178*. Those marked * are infrared-active. The lowest one's kinetic energy is 41% Hg, 34% Te and 25% In, and the highest one's 72% In and 27% Te. With the field that a long polar wave brings, the highest frequency in any direction is 192 cm⁻¹."], "on_the_method": {"caveats": ["This tool's values are printed only as calculated, and are too unsure to count as results."]}}, "run_times": {"this_calculation": ["Our DFT code, HSE06 DFPT Γ-point phonons with their ground state (7 atoms, 32 k-points): 7.9 min on 32 vCPUs (AMD EPYC).", "Our DFT code, r²SCAN DFPT Γ-point phonons with their ground state (7 atoms, 32 k-points): 5.7 min on 4 vCPUs (Intel Xeon).", "Our DFT code, r²SCAN DFPT Γ-point phonons with their ground state (7 atoms, 5×5×5 k-mesh): 3.1 min on 16 vCPUs (Intel Xeon).", "Our DFT code, HSE06 single point (7 atoms, 32 k-points): 25 s on 16 vCPUs (AMD EPYC).", "Our DFT code, HSE06 DFPT permittivity and Born charges with their ground state (7 atoms, 32 k-points): 5.2 min on 32 vCPUs (AMD EPYC).", "Our DFT code, r²SCAN DFPT permittivity and Born charges with their ground state (7 atoms, 32 k-points): 72 s on 4 vCPUs (AMD EPYC).", "Our DFT code, r²SCAN DFPT permittivity and Born charges with their ground state (7 atoms, 5×5×5 k-mesh, 8×8×8 non-uniform k-mesh for the field's response in a reduced basis): 3.4 min on 16 vCPUs (Intel Xeon).", "Our DFT code, HSE06 DFPT permittivity and Born charges with their ground state, unfinished (7 atoms, 147 k-points): 10 h on 32 vCPUs (Intel Xeon).", "Together these used 329 vCPU-hours."]}}